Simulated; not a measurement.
{"formula": "Sr8AlRh3O16", "space_group": "I-42m", "property": "relaxed structure and formation energy", "method": {"name": "r²SCAN", "program": "dft", "known_error": "On oxides and halides in our tests, it missed measured formation enthalpies by 0.07 eV per atom and volumes by 1% on average. Its competing phases and elements may have used any of our builds. Put on one zero, their energies agreed within 0.13 meV per atom in nine of ten, but about one magnetic run in fifty ended in another state."}, "notes": ["A learned potential took the relaxation's first steps, and DFT finished it. No distortion of lower symmetry was looked for, except any that an order of spins or orbitals brings, so the crystal may be unstable against one.", "The hull is built from a list of measured and predicted phases of these elements, in the same method. Most of those were relaxed by a learned potential and then loosely by DFT, which in a few left the potential's cell as it was.", "In our tests the cohesive energies of 22 transition metals missed by 0.4 eV per atom on average, and a compound carries its elements' errors in proportion.", "The states at the Fermi level are averaged over about 0.1 eV.", "A label such as Sr1 counts that element's sites, in the structure's order.", "The formation energy is relative to fcc Sr (ferromagnetic in r²SCAN, unlike the real metal; the moments lower that metal by about 8 meV per Sr atom), fcc Al, fcc Rh and O₂ molecules.", "Our list of phases has no other structure of this formula, so none was compared.", "Without a U, r²SCAN can turn an insulating oxide or halide with moments into a metal.", "The calculation leaves out spin–orbit coupling, which is strong on Rh, and can change or remove the moments, and with them the order and any gap.", "r²SCAN can give a metal moments that are too large, or that the real one lacks, and can choose the wrong order."], "caution": "Some of these results are doubtful; see the notes after them.", "values": {"formation_energy_eV_per_atom": -2.421, "energy_above_hull_meV_per_atom": 0, "cohesive_energy_eV_per_atom": 5.27, "band_gap_eV": 0.0, "states_at_fermi_level_per_eV_per_atom": 0.38, "unenhanced_sommerfeld_coefficient_mJ_per_K2_per_mol_of_atoms": 0.9, "density_g_per_cm3": 5.71, "volume_Å3_per_atom": 13.43, "magnetic_order": "antiferromagnetic", "kind_of_order_is_decided_in_this_method": false, "net_moment_μB_per_formula_unit": 0.0, "dimensions_of_bonding": 3, "is_polar": false, "nearest_neighbours_Å": {"Al–O": 1.9, "Rh–O": 1.95, "Sr–O": 2.45}, "neighbours": {"Sr1 and Sr2": "7 O at 2.45 to 2.72 Å [2 more O at 2.97 to 3.03 Å]", "Sr3": "9 O at 2.50 to 2.73 Å", "Al": "6 O (4 at 1.90 and 2 at 1.92 Å) [AlO₆ octahedron]", "Rh1": "6 O (4 at 1.95 and 2 at 2.00 Å) [RhO₆ octahedron]", "Rh2": "6 O (4 at 1.96 and 2 at 2.06 Å) [RhO₆ octahedron]", "O1": "1 Al at 1.92 Å and 5 Sr (1 at 2.48 and 4 at 2.72 Å)", "O2 and O3": "1 Rh at 2.00 to 2.06 Å and 5 Sr at 2.45 to 2.73 Å", "O4": "2 Rh at 1.96 Å (158° apart) and 2 Sr at 2.46 and 2.48 Å", "O5": "1 Al at 1.90 Å, 1 Rh at 1.95 Å (Al–O–Rh 180°) and 4 Sr at 2.63 Å"}, "shortest_distances_of_other_pairs_Å": {"Sr–Al": 3.26, "Sr–Rh": 3.26, "Sr–Sr": 3.59, "Al–Rh": 3.85, "Rh–Rh": 3.85}, "lowest_mixture_of_other_formulas": [{"formula": "Sr2RhO4", "space_group": "I4_1/acd", "share_of_atoms": 0.656, "formation_energy_eV_per_atom": -2.217, "structure_is_from": "the Materials Project"}, {"formula": "Sr4RhO6", "space_group": "R-3c", "share_of_atoms": 0.147, "formation_energy_eV_per_atom": -2.512, "structure_is_from": "the Materials Project"}, {"formula": "Sr3Al4O9", "space_group": "P-1", "share_of_atoms": 0.143, "formation_energy_eV_per_atom": -3.296, "structure_is_by_analogy": true}, {"formula": "SrO2", "space_group": "C2/c", "share_of_atoms": 0.054, "formation_energy_eV_per_atom": -2.097, "structure_is_from": "OQMD"}], "energy_above_that_mixture_meV_per_atom": -13}, "structure": {"cell": {"a": 5.439, "c": 25.422}, "sites": [["Sr", "4e", 0, 0, 0.1731], ["Sr", "4e", 0, 0, 0.3247], ["Sr", "8h", 0, 0.5, 0.0706], ["Al", "2a", 0, 0, 0], ["Rh", "2b", 0, 0, 0.5], ["Rh", "4d", 0, 0.5, 0.25], ["O", "4e", 0, 0, 0.0757], ["O", "4e", 0, 0, 0.4212], ["O", "8h", 0, 0.5, 0.169], ["O", "8i", 0.2013, 0.2013, 0.2495], ["O", "8i", 0.2471, 0.2471, 0]], "relaxed_in": "r²SCAN", "before_relaxation": {"source": "a guess, made by putting other elements into another crystal's structure, and relaxing or resizing it with learned potentials", "space_group": "I-42m", "cell": {"a": 5.416, "c": 25.577}, "sites": [["Sr", "4e", 0, 0, 0.1725], ["Sr", "4e", 0, 0, 0.3256], ["Sr", "8h", 0, 0.5, 0.0704], ["Al", "2a", 0, 0, 0], ["Rh", "2b", 0, 0, 0.5], ["Rh", "4d", 0, 0.5, 0.25], ["O", "4e", 0, 0, 0.0763], ["O", "4e", 0, 0, 0.4209], ["O", "8h", 0, 0.5, 0.1695], ["O", "8i", 0.1978, 0.1978, 0.2494], ["O", "8i", 0.2458, 0.2458, 0]]}}, "notes_on_the_results": {"notes": ["Through its 7 O, Sr1 shares edges with 9 Sr and 4 Rh, and corners with 4 Sr and 1 Al. Through its 7 O, Sr2 shares edges with 9 Sr and 4 Rh, and corners with 4 Sr and 1 Rh. Through its 9 O, Sr3 shares faces with 5 Sr, 2 Al and 2 Rh, edges with 4 Sr, and corners with 8 Sr and 1 Rh. Through its 6 O, Al shares faces with 8 Sr, and corners with 2 Sr and 4 Rh. Through its 6 O, Rh1 shares faces with 8 Sr, and corners with 2 Sr and 4 Al. Through its 6 O, Rh2 shares edges with 8 Sr, and corners with 2 Sr and 4 Rh (Rh–O–Rh 158°).", "The SrO₂ in the mixture lies 9 meV per atom below a measured form, which is in space group I4/mmm (COD 1010114).", "The relaxed crystal is itself among the listed phases, one built by analogy with a form of Sr₈Rh₃RuO₁₆.", "The magnetic order is undecided, since the lowest states are too close to rank with confidence.", "In its magnetic order, a distortion strains the crystal by up to 0.3% and shifts atoms by up to 0.01 Å, which is averaged out in the structure that is given. Before that averaging, Rh1 has 6 O (2 at 1.93, 2 at 1.96 and 2 at 2.00 Å)."]}, "run_times": {"relaxation_and_ground_state": ["The learned potential PET-MAD, first guess at the structure, which DFT may not use (28 atoms): 14 s on 4 vCPUs (Intel Xeon).", "r²SCAN single point, 2 runs (28 atoms): 28 s (72 k-points, light settings) and 32 s (25 k-points, spin-polarised) on 4 vCPUs (AMD EPYC).", "r²SCAN single point, 18 runs (spin-polarised): from 20 s (28 atoms, 64 k-points, light settings) to 7.1 min (56 atoms, 196 k-points) on 16 vCPUs, summing to 24 min.", "r²SCAN relaxation, 3 runs (spin-polarised): from 56 s (28 atoms, 100 k-points, 6 steps) to 14 min (56 atoms, 60 k-points, 16 steps) on 16 vCPUs (AMD EPYC), summing to 23 min.", "r²SCAN single point (28 atoms, 72 k-points, spin-polarised, light settings): 79 s on 16 vCPUs (AMD EPYC).", "r²SCAN single point with band energies (56 atoms, 196 k-points, bands at 68 k-points, spin-polarised): 6.8 min on 16 vCPUs (AMD EPYC).", "Together these used 15 vCPU-hours."]}}